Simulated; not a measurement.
{"material": "amorphous Zr₀.₉Si₀.₁O₂ on monolayer MoS₂", "family": "amorphous insulators on monolayer channels", "design": {"channel": "MoS2", "host": "Zr", "guest": "Si", "share": 0.1, "nitrogen": 0}, "what": "one periodic stack of amorphous Zr₀.₉Si₀.₁O₂ and monolayer MoS₂, with two interfaces", "formula": "Mo12Zr33H8O78S24Si4", "method": "A stack is periodic, with one perfect trigonal prismatic sheet of 12 formula units between the two faces of a film of the insulator. The film was melted and quenched alone by the learned potential PET-MAD, with every mass set to 25 u, and four hydrogens on each face, which extra anions balance (two H₂O in an oxide). Restraints kept it within 21 Å, the anions apart, and each hydrogen on an anion near its face. That potential, with D3's dispersion, laid the sheet on the film and set the stack's height. Then r²SCAN+rVV10 relaxed its atoms for up to about eight steps at Γ, and r²SCAN at one other k-point lined up the sheet and the film's middle by the potentials at their atoms. The insulator's edges are medians over 6 cells of the glass alone, which PET-MAD quenched and r²SCAN relaxed. They are from PBE0 with 1/ε∞ of exact exchange, in one snapshot of PET-MAD's zero-point and 300 K vibrations. The sheet is cut from the 2H crystal, as r²SCAN+rVV10 relaxes that. Its edges are the free sheet's in HSE06, each moved as spin–orbit coupling moves r²SCAN's. The code is our DFT code, but for the crystal, the spin–orbit shifts and the glass's ε∞, which are VASP's.", "check_against_measurements": {"summary": "This method failed its check, against 20 barriers for holes by photoemission on MoS₂ and WS₂ of one or more layers. A change of insulator was 1.31 eV off (root mean square), where 0.5 was allowed and predicting no change gives 1.28. The values were 1.0 eV off, and the worst, one each of TiO₂ and ZnO, 2.5 eV. Three changes of channel on silica were 0.95 eV off, against 0.57. Six conduction edges by internal photoemission were from 0.4 eV too low to 1.4 eV too high. These figures are from before hydrogen was tethered to the anions in the melt. The channel's gap, which the barrier for electrons subtracts, is unchecked, as are the density, the permittivity and the bonds.", "properties": {}}, "caveats": ["The barriers rest on the dipoles of the film's faces, which the potential and the assumed amount of hydrogen set, and the standard errors leave that out. The potential feels no long-range field, and nothing keeps a film unpolarised. So a stack's barriers are for the film's middle, between faces whose own can differ by 2 eV. An insulator that is grown on a sheet may meet it quite differently, and its screening of the sheet's gap isn't included.", "A stack has a gap if r²SCAN gives it over 0.3 eV at its one k-point. The others are averaged in, and the mean is unsound if they are the majority.", "By our own rule, a cell is partly crystallised if its cations' strongest Bragg peak is over half a perfect crystal's. Glassy ones have 0.15 to 0.4 of it, and some lie between.", "The hybrid's gaps of these glasses can miss those of real films by about 2 eV either way. Silica's is 9.9 eV against a measured 8.9 (Afanas'ev and Stesmans, 2000).", "The quick quench leaves defects in some films, such as molecules of water, or silicon with under four anions."], "against_photoemission": "This very pair wasn't compared. In the check's ZrO₂ on monolayer MoS₂, the barrier for holes is 1.51 eV below one group's measured value. In the check's ZrO₂ on multilayer MoS₂, the barrier for holes is 0.23 eV above one group's measured value. Those two groups' measurements conflict by about 1.7 eV, once the calculated change with thickness is allowed for. This design may miss by another amount.", "this_stack": {"electron_barrier_ev": 1.828, "hole_barrier_ev": 1.784, "r2scan_gap_at_one_k_point_ev": 2.127}, "mean_of_all_stacks": {"electron_barrier_ev": 1.782, "hole_barrier_ev": 1.828, "percent_with_a_gap": 100.0}, "partly_crystallised": false, "strongest_bragg_peak_of_the_cations": 0.224, "closest_pair_across_without_hydrogen": {"atoms": "S–O", "angstrom": 2.95}, "hydrogens_on_no_anion": 0, "oxygens_with_two_or_more_hydrogens": 0, "silicons_with_under_four_anions": 0, "quench_ps": 14.4, "structure_from_learned_potential": {"lattice_angstrom": [[11.0, 0.0, 0.0], [-5.5, 9.526, 0.0], [0.0, 0.0, 23.434]], "sites_fractional": [["Mo", 0.1461, 0.6765, 0.0671], ["S", 0.8143, 0.3445, 0.0001], ["S", 0.8148, 0.3446, 0.1329], ["Mo", 0.3135, 0.0095, 0.0664], ["S", 0.9808, 0.6773, 0.0006], ["S", 0.9802, 0.6778, 0.1332], ["Mo", 0.1462, 0.1769, 0.0649], ["S", 0.8144, 0.8439, 0.0002], ["S", 0.8146, 0.8444, 0.1328], ["Mo", 0.3128, 0.5116, 0.0654], ["S", 0.9792, 0.1771, 0.9994], ["S", 0.9817, 0.1779, 0.1321], ["Mo", 0.4805, 0.8444, 0.0673], ["S", 0.1457, 0.5115, 0.9996], ["S", 0.1467, 0.5098, 0.1327], ["Mo", 0.4803, 0.3445, 0.0658], ["S", 0.1473, 0.0089, 0.9996], ["S", 0.1476, 0.0121, 0.1323], ["Mo", 0.6478, 0.6778, 0.0664], ["S", 0.3142, 0.345, 0.9988], ["S", 0.3115, 0.3448, 0.1304], ["Mo", 0.8149, 0.0108, 0.0663], ["S", 0.4811, 0.6804, 0.0007], ["S", 0.48, 0.6762, 0.1329], ["Mo", 0.6489, 0.1778, 0.0665], ["S", 0.313, 0.842, 0.001], ["S", 0.3132, 0.8442, 0.1335], ["Mo", 0.8151, 0.5108, 0.0667], ["S", 0.4813, 0.1773, 0.0004], ["S", 0.4808, 0.1779, 0.1321], ["Mo", 0.9806, 0.8435, 0.0665], ["S", 0.6495, 0.5113, 0.0006], ["S", 0.6467, 0.5103, 0.1325], ["Mo", 0.9802, 0.3439, 0.0661], ["S", 0.6474, 0.0102, 0.0005], ["S", 0.6491, 0.0117, 0.1331], ["O", 0.7037, 0.8532, 0.5729], ["O", 0.3377, 0.3454, 0.8219], ["O", 0.3698, 0.1919, 0.6084], ["Zr", 0.116, 0.3612, 0.3354], ["O", 0.5111, 0.5854, 0.6352], ["O", 0.0628, 0.6667, 0.6231], ["O", 0.4276, 0.9869, 0.8848], ["Zr", 0.7312, 0.2559, 0.5637], ["O", 0.3727, 0.3898, 0.5488], ["O", 0.2348, 0.7723, 0.7823], ["O", 0.0906, 0.2007, 0.6355], ["Zr", 0.7923, 0.3325, 0.3373], ["O", 0.4989, 0.7885, 0.811], ["O", 0.4122, 0.3252, 0.2382], ["O", 0.4533, 0.3329, 0.4252], ["O", 0.3389, 0.7021, 0.6726], ["Si", 0.9285, 0.8124, 0.6835], ["Zr", 0.4181, 0.6471, 0.3348], ["Zr", 0.5055, 0.767, 0.6243], ["Zr", 0.3449, 0.7239, 0.4837], ["O", 0.8234, 0.6445, 0.6709], ["O", 0.553, 0.0958, 0.511], ["O", 0.0009, 0.2818, 0.4117], ["O", 0.7365, 0.6803, 0.4235], ["Zr", 0.8627, 0.9974, 0.619], ["O", 0.1088, 0.9584, 0.8498], ["O", 0.0775, 0.2257, 0.7514], ["O", 0.2318, 0.2594, 0.3521], ["O", 0.8061, 0.1503, 0.6195], ["O", 0.1684, 0.2564, 0.4844], ["Zr", 0.6732, 0.8403, 0.7655], ["O", 0.8541, 0.9009, 0.705], ["Si", 0.0189, 0.6369, 0.3613], ["Zr", 0.7501, 0.6937, 0.3434], ["O", 0.7477, 0.1327, 0.3394], ["Zr", 0.3756, 0.9985, 0.5678], ["O", 0.2944, 0.0775, 0.3036], ["O", 0.6828, 0.5918, 0.5555], ["O", 0.4121, 0.7886, 0.4007], ["O", 0.0159, 0.6797, 0.8659], ["Zr", 0.0946, 0.8732, 0.471], ["O", 0.916, 0.7717, 0.5163], ["O", 0.0132, 0.9991, 0.4277], ["Zr", 0.9783, 0.4388, 0.4633], ["O", 0.1822, 0.5358, 0.4905], ["O", 0.4498, 0.8591, 0.2966], ["O", 0.6014, 0.3001, 0.3282], ["Zr", 0.4302, 0.3204, 0.3207], ["O", 0.0246, 0.1416, 0.8489], ["Zr", 0.0983, 0.0352, 0.3467], ["O", 0.978, 0.8791, 0.621], ["O", 0.8015, 0.5642, 0.7819], ["Zr", 0.5426, 0.4085, 0.5939], ["O", 0.6275, 0.2619, 0.7246], ["Zr", 0.209, 0.1509, 0.8026], ["O", 0.5061, 0.3843, 0.6854], ["Zr", 0.3287, 0.9365, 0.3415], ["O", 0.0081, 0.1473, 0.3047], ["O", 0.4986, 0.0568, 0.3949], ["O", 0.977, 0.0625, 0.5455], ["O", 0.039, 0.8267, 0.7328], ["Zr", 0.4169, 0.9285, 0.8045], ["O", 0.9312, 0.8601, 0.3197], ["Zr", 0.4115, 0.5546, 0.8288], ["Zr", 0.1888, 0.7438, 0.6906], ["O", 0.8672, 0.2896, 0.7235], ["O", 0.259, 0.5212, 0.2866], ["Si", 0.1712, 0.2579, 0.6948], ["O", 0.946, 0.3502, 0.2756], ["O", 0.9335, 0.3725, 0.84], ["O", 0.7947, 0.8205, 0.8204], ["Zr", 0.9155, 0.2179, 0.7966], ["Zr", 0.6853, 0.1195, 0.6945], ["O", 0.1518, 0.7484, 0.3253], ["Zr", 0.8093, 0.4582, 0.7156], ["O", 0.3526, 0.0878, 0.7846], ["O", 0.5398, 0.5914, 0.8911], ["Zr", 0.7087, 0.7416, 0.5008], ["O", 0.873, 0.2463, 0.5079], ["O", 0.5595, 0.1237, 0.6241], ["O", 0.4873, 0.6419, 0.488], ["O", 0.7269, 0.0465, 0.7787], ["O", 0.0268, 0.5608, 0.7352], ["Zr", 0.417, 0.1399, 0.6967], ["O", 0.0202, 0.4879, 0.3694], ["O", 0.5279, 0.6076, 0.7485], ["Zr", 0.8905, 0.6291, 0.5827], ["Zr", 0.5621, 0.2337, 0.4469], ["O", 0.5982, 0.3293, 0.5267], ["O", 0.0236, 0.6742, 0.429], ["Si", 0.459, 0.5005, 0.6954], ["O", 0.7648, 0.3422, 0.4237], ["O", 0.2048, 0.9558, 0.3985], ["O", 0.6455, 0.9082, 0.6781], ["O", 0.5325, 0.5393, 0.3237], ["O", 0.747, 0.4134, 0.6234], ["O", 0.2389, 0.1613, 0.7127], ["O", 0.861, 0.5744, 0.3327], ["O", 0.2307, 0.0423, 0.5238], ["O", 0.2483, 0.8355, 0.5024], ["O", 0.8903, 0.4795, 0.5308], ["O", 0.4307, 0.8292, 0.5607], ["Zr", 0.9335, 0.757, 0.8124], ["O", 0.7379, 0.954, 0.4506], ["Zr", 0.9432, 0.1212, 0.4673], ["O", 0.2883, 0.4225, 0.6969], ["Zr", 0.2, 0.1883, 0.5623], ["O", 0.2387, 0.5503, 0.8488], ["Zr", 0.0811, 0.5725, 0.8211], ["Zr", 0.6285, 0.9601, 0.3829], ["O", 0.2887, 0.9404, 0.6485], ["O", 0.2985, 0.5053, 0.3944], ["O", 0.481, 0.9949, 0.7251], ["Zr", 0.3508, 0.4233, 0.4621], ["O", 0.6405, 0.8065, 0.3393], ["H", 0.9931, 0.4278, 0.2494], ["H", 0.3632, 0.2357, 0.2194], ["H", 0.4913, 0.8873, 0.2592], ["H", 0.9121, 0.1093, 0.2925], ["H", 0.1684, 0.9293, 0.8685], ["H", 0.4509, 0.07, 0.9063], ["H", 0.5781, 0.5409, 0.9102], ["H", 0.994, 0.086, 0.8831]]}, "structure_after_r2scan": {"lattice_angstrom": [[11.0, 0.0, 0.0], [-5.5, 9.526, 0.0], [0.0, 0.0, 23.434]], "sites_fractional": [["Mo", 0.0635, 0.6484, 0.0686], ["S", 0.7304, 0.3147, 0.0021], ["S", 0.7307, 0.3148, 0.1357], ["Mo", 0.2296, 0.9804, 0.0681], ["S", 0.8964, 0.6479, 0.002], ["S", 0.897, 0.6482, 0.1356], ["Mo", 0.0637, 0.1483, 0.0682], ["S", 0.7304, 0.8149, 0.0023], ["S", 0.7301, 0.814, 0.1356], ["Mo", 0.2303, 0.4819, 0.0686], ["S", 0.8965, 0.1479, 0.0018], ["S", 0.898, 0.1485, 0.1355], ["Mo", 0.3965, 0.8145, 0.0688], ["S", 0.0634, 0.4818, 0.0019], ["S", 0.0638, 0.4819, 0.1352], ["Mo", 0.3972, 0.3155, 0.0687], ["S", 0.0628, 0.9808, 0.0016], ["S", 0.0641, 0.9819, 0.1351], ["Mo", 0.5635, 0.6479, 0.0685], ["S", 0.2307, 0.3156, 0.0016], ["S", 0.2293, 0.3149, 0.1348], ["Mo", 0.7309, 0.9815, 0.0692], ["S", 0.3966, 0.6485, 0.0021], ["S", 0.3969, 0.6479, 0.1355], ["Mo", 0.5644, 0.148, 0.0689], ["S", 0.23, 0.8137, 0.0016], ["S", 0.2299, 0.8149, 0.1354], ["Mo", 0.7302, 0.4813, 0.0689], ["S", 0.3976, 0.1485, 0.0021], ["S", 0.3961, 0.1467, 0.1345], ["Mo", 0.8969, 0.8147, 0.0688], ["S", 0.5641, 0.4811, 0.0022], ["S", 0.5642, 0.4822, 0.1351], ["Mo", 0.897, 0.3147, 0.0687], ["S", 0.5647, 0.981, 0.0026], ["S", 0.5637, 0.981, 0.1358], ["O", 0.7284, 0.8593, 0.5721], ["O", 0.3639, 0.3577, 0.8227], ["O", 0.3967, 0.1991, 0.6081], ["Zr", 0.1412, 0.37, 0.3348], ["O", 0.5353, 0.591, 0.6352], ["O", 0.0899, 0.6778, 0.6207], ["O", 0.4191, 0.9784, 0.8864], ["Zr", 0.7559, 0.2607, 0.5635], ["O", 0.3991, 0.3945, 0.5475], ["O", 0.2523, 0.7791, 0.7805], ["O", 0.1155, 0.2054, 0.6357], ["Zr", 0.8156, 0.3413, 0.3343], ["O", 0.5187, 0.7974, 0.8089], ["O", 0.4096, 0.3351, 0.2392], ["O", 0.4782, 0.3398, 0.4239], ["O", 0.3662, 0.7088, 0.6721], ["Si", 0.9527, 0.8171, 0.6839], ["Zr", 0.4438, 0.6567, 0.3331], ["Zr", 0.5312, 0.773, 0.6228], ["Zr", 0.3699, 0.7298, 0.4823], ["O", 0.85, 0.6491, 0.6708], ["O", 0.58, 0.1036, 0.5109], ["O", 0.0279, 0.2897, 0.4115], ["O", 0.7623, 0.6898, 0.4218], ["Zr", 0.8875, 0.0027, 0.6187], ["O", 0.1377, 0.97, 0.8502], ["O", 0.102, 0.2304, 0.7517], ["O", 0.2566, 0.2684, 0.3548], ["O", 0.831, 0.1556, 0.6193], ["O", 0.1922, 0.2626, 0.485], ["Zr", 0.6954, 0.8461, 0.7651], ["O", 0.8747, 0.9009, 0.7069], ["Si", 0.0454, 0.6446, 0.3604], ["Zr", 0.7759, 0.702, 0.3413], ["O", 0.7735, 0.1424, 0.3386], ["Zr", 0.4016, 0.0047, 0.5671], ["O", 0.3202, 0.0888, 0.3038], ["O", 0.7075, 0.5988, 0.555], ["O", 0.441, 0.7985, 0.3998], ["O", 0.0435, 0.694, 0.8673], ["Zr", 0.1204, 0.8809, 0.47], ["O", 0.9416, 0.7783, 0.5158], ["O", 0.0382, 0.006, 0.4275], ["Zr", 0.002, 0.4451, 0.4618], ["O", 0.2064, 0.5416, 0.4888], ["O", 0.4787, 0.8719, 0.2958], ["O", 0.6269, 0.3123, 0.3228], ["Zr", 0.4524, 0.3288, 0.3195], ["O", 0.0503, 0.1496, 0.8497], ["Zr", 0.1237, 0.0448, 0.3467], ["O", 0.002, 0.8875, 0.6218], ["O", 0.8528, 0.575, 0.7826], ["Zr", 0.5681, 0.416, 0.5937], ["O", 0.6552, 0.2697, 0.7234], ["Zr", 0.2379, 0.1639, 0.8033], ["O", 0.5307, 0.3912, 0.6856], ["Zr", 0.3554, 0.9468, 0.3405], ["O", 0.0367, 0.1577, 0.3028], ["O", 0.5245, 0.0673, 0.3937], ["O", 0.001, 0.0679, 0.5453], ["O", 0.0648, 0.8339, 0.7327], ["Zr", 0.4317, 0.9333, 0.8051], ["O", 0.957, 0.87, 0.3193], ["Zr", 0.4295, 0.5674, 0.8286], ["Zr", 0.2148, 0.7491, 0.689], ["O", 0.893, 0.2927, 0.7234], ["O", 0.2813, 0.5307, 0.2863], ["Si", 0.1955, 0.2638, 0.695], ["O", 0.9715, 0.3584, 0.2743], ["O", 0.9496, 0.3779, 0.8391], ["O", 0.8051, 0.8116, 0.8228], ["Zr", 0.9406, 0.2249, 0.7974], ["Zr", 0.7098, 0.1244, 0.6945], ["O", 0.1803, 0.7558, 0.3252], ["Zr", 0.839, 0.463, 0.714], ["O", 0.3797, 0.0978, 0.7842], ["O", 0.5528, 0.6207, 0.8947], ["Zr", 0.7345, 0.7482, 0.4997], ["O", 0.8977, 0.2528, 0.5073], ["O", 0.5849, 0.1288, 0.624], ["O", 0.5118, 0.6475, 0.4878], ["O", 0.7551, 0.0518, 0.779], ["O", 0.0577, 0.561, 0.7302], ["Zr", 0.4435, 0.1471, 0.6961], ["O", 0.0437, 0.4942, 0.3686], ["O", 0.5492, 0.6135, 0.749], ["Zr", 0.9149, 0.6341, 0.5814], ["Zr", 0.5877, 0.2426, 0.4468], ["O", 0.6239, 0.3365, 0.5262], ["O", 0.0482, 0.6806, 0.4283], ["Si", 0.4827, 0.5068, 0.6955], ["O", 0.7884, 0.3493, 0.4214], ["O", 0.229, 0.9627, 0.3974], ["O", 0.6697, 0.9132, 0.6775], ["O", 0.5571, 0.5478, 0.3225], ["O", 0.7721, 0.4197, 0.6226], ["O", 0.2661, 0.1701, 0.7132], ["O", 0.8886, 0.5845, 0.3314], ["O", 0.2549, 0.048, 0.5239], ["O", 0.2766, 0.8451, 0.5001], ["O", 0.9143, 0.485, 0.5297], ["O", 0.4538, 0.8342, 0.5598], ["Zr", 0.9636, 0.7727, 0.8138], ["O", 0.7637, 0.9625, 0.4494], ["Zr", 0.9683, 0.1285, 0.4675], ["O", 0.3119, 0.4288, 0.6966], ["Zr", 0.2258, 0.1944, 0.5625], ["O", 0.2503, 0.5525, 0.8439], ["Zr", 0.0921, 0.5776, 0.8185], ["Zr", 0.6549, 0.9689, 0.3816], ["O", 0.3157, 0.9476, 0.6478], ["O", 0.3262, 0.5168, 0.3936], ["O", 0.5063, 0.0014, 0.7264], ["Zr", 0.3731, 0.4284, 0.461], ["O", 0.6662, 0.815, 0.3381], ["H", 0.0192, 0.4338, 0.2471], ["H", 0.3575, 0.248, 0.2187], ["H", 0.5205, 0.9012, 0.2584], ["H", 0.9416, 0.1212, 0.2894], ["H", 0.1985, 0.9419, 0.8691], ["H", 0.4461, 0.0617, 0.9085], ["H", 0.6496, 0.6947, 0.8908], ["H", 0.0236, 0.0967, 0.8847]]}, "definitions": "The barrier for holes is the channel's valence edge less the insulator's, and that for electrons is the insulator's conduction edge less the channel's. By our own rule, the glass's valence edge passes over one filled level for every 20 anions, which in oxides usually puts it 0.2 to 0.7 eV under the highest, and with nitrogen can put it further. Its conduction edge passes over up to as many empty levels that are spread over fewer than ten atoms.", "run_times": ["r²SCAN and HSE06 on the channel in our DFT code, 2 runs (3 to 12 atoms): 8 to 30 s each on 16 vCPUs (AMD EPYC, Intel Xeon).", "melt, quench and vibrations of the glass with PET-MAD, 6 runs (99 atoms): 1,009 to 1,249 s each on 4 vCPUs (Intel Xeon).", "r²SCAN relaxation of the glass in our DFT code, 6 runs (99 atoms): 98 to 351 s each on 16 vCPUs (AMD EPYC, Intel Xeon).", "levels of the glass in our DFT code, once with HSE06 and twice with dielectric-dependent PBE0, 6 runs (99 atoms): 183 to 368 s each on 16 vCPUs (AMD EPYC).", "melt and quench of the film with PET-MAD, 16 runs (123 atoms): 1,449 to 3,021 s each on 4 vCPUs (AMD EPYC).", "relaxation of the sheet on the film with PET-MAD and D3, 16 runs (159 atoms): 525 to 698 s each on 4 vCPUs (AMD EPYC).", "r²SCAN+rVV10 relaxation of the stack in our DFT code, 16 runs (159 atoms): 65 to 202 s each on 16 vCPUs (AMD EPYC, Intel Xeon)."]}